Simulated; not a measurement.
{"title": "Solution and diffusion of N in amorphous Ru₅₀Ta₅₀", "host": "amorphous Ru₅₀Ta₅₀", "guest": "N", "method": "Plane-wave PAW DFT in VASP 6.6.1, as means over periodic cells of 100 to 120 atoms that learned potentials quenched. The learned potential PET-MAD-S 1.6 mapped the guest's sites and hops. r²SCAN chose among them, and relaxed the lowest site and the highest saddle. PBEsol and RPBE are single points on those structures, scaled to their own volumes of the host, and may themselves prefer others. The searches, relaxations and vibrations used 400 eV, the k-point (¼, ¼, ¼), Gaussian smearing of 0.15 eV and, for most elements, cheaper PAW files. The final single points used 500 eV, a shifted 2×2×2 mesh and smearing of 0.1 eV, extrapolated to none, with the files N_GW_new, Ru_pv, Ta_pv. Atoms were moved without spin. r²SCAN's final run was repeated from starting moments for the glass alone, and for another structure if that or a rough test of its own gained over 0.01 eV. The lower counts, and the other methods have no spin. r²SCAN favours moments, so a few μB in a cell needn't mean that the real glass is magnetic. The potential's own forces on the glass alone were subtracted from it, and we added weak springs against the glass's rearrangements, which it puts too low. Sites and tops were ranked by DFT's single points, less the potential's estimate of their further relaxation, and it also chose the steps of DFT's relaxations. The highest saddle was converged on DFT's forces, has a negative curvature along its mode, and was relaxed to both sides. The energies of the other sites and tops are r²SCAN's single points at structures that the potential relaxed, and so are too high, and can lie over the converged saddle. The chain's neighbours and jumps are all the potential's, and its sample of places is spread evenly over the potential's ranking.", "lab_check": "This sort of case hasn't been checked against measurements. For H in metallic glasses, the same calculation mostly gave barriers that were too high, by 30 to 80%, and too low a D.", "known_errors": "Six cells with H, O or F were repeated in r²SCAN in four ways: on a 3×3×3 mesh, at 600 eV with more exact PAW files, relaxed on the final settings, and in a second program (our DFT code). The activation energy of diffusion moved by at most 0.08 eV or 6%, and the solution energy by at most 0.03 eV or 14% for H, and 0.11 eV or 3% for O and F. The search can err by more. A harder map, from another seed, changed neither energy in three cells with H. In six with O or F it left the solution energy alone, and changed the activation energy by −7 to +3%, or once by −13% through a fall of the glass's own. In three with Cl it moved the solution energy by −0.9 to +0.2 eV (up to 70%), and the activation energy by −8 to +39%. Relaxing four more sites in DFT gave a lower total energy in 2 of 12 cells with O or F, by 8 and 24% of the activation energy, perhaps through falls of the glass's own. No other guest had these tests. They came before a further search, with the guest in each host atom's place, which a cell names if it had it. Between the cells of one glass, the activation energy of diffusion has a standard deviation of about 15%. The solution energy's is 0.06 eV for H in alloys and 0.2 eV in nitrides and carbides (of a typical 0.4 eV), 0.2 to 0.3 eV for N, O and F (about 10%), 0.3 to 0.4 eV for B, C and Cl (35 to 50%), and 0.2, 0.45 and 0.7 eV for He, S and Ar (about 20%). Br's is 0.7 eV, as large as its typical value. A smaller difference between two hosts may be chance.", "the_host": {"cells": "3 periodic cells with no surface, chosen from four or five for a low energy and no strong Bragg peak, though so small a cell can be partly ordered or demixed. Learned potentials quenched them from the melt (NEP89, under 1 GPa, at about 9 K/ps; PET-MAD-S 1.6 at about 60 and 70 K/ps). The learned PET-MAD-S 1.6 annealed each briefly and kept whichever of 550 or more local disturbances, swaps of unlike atoms among them, lowered it, and r²SCAN relaxed it to about zero stress, in our DFT code, which also gave its density and modulus. Such a glass can still settle further, and a deposited film can be more porous, less pure or crystalline.", "atoms_in_a_cell": {"Ru": 50, "Ta": 50}, "density_g_cm3": 14.5, "rough_bulk_modulus_GPa": 250.0}, "definitions": "The guest is one added, neutral atom in a cell of fixed size. No atom is taken out, so a slow reaction with the film could end lower. Its solution energy is that of the lowest site found, over the glass and one atom's share of N₂ gas, in the same method. The activation energy of permeation is that of the highest saddle on the lowest chain of hops found that repeats without end, in whichever direction is easiest, from the same zero, and can be negative. That of diffusion is the difference of the two. Both are for a dilute guest that has found the lowest site, with no pores, surfaces or other guests, and none of the three includes vibrations. A chain restores the glass once in each period, so any easier way that leaves it changed, as by trading places with its atoms, is missed. Sites at which the potential shows that the glass has had a fall of its own aren't used. Where DFT still finds that the glass's moves at the site or the saddle lower it without the guest, that energy counts from the lower glass. The guest's own damage can hide such a fall, and none is taken out of the total energies of the chain and the other places. Vibrations are the guest's own, harmonic, with the host held, and at the saddle the two highest count. All three can be real there, since the unstable mode also moves the host. A zero-point term is to be added to its energy. D can be off by several orders of magnitude, and by most when cold. It's the chain's mean squared jump times the quantum harmonic rate from the lowest site over the highest saddle, with no tunnelling, no other sites filled and no other saddles. Its mean over the cells is geometric. A partial volume comes from the rise in pressure and the host's rough bulk modulus, and so does the estimated change at a relaxed volume, which isn't included in any value. Neighbours are at most 15% farther than the nearest atom, or 28% once each distance is divided by the sum of the two covalent radii. atoms_near gives the x, y and z from the guest, in Å, of the atoms within 3.4 Å. Charges are Bader's.", "means_over_the_cells": {"solution_energy_eV": {"r²SCAN": -2.04, "PBEsol": -2.09, "RPBE": -1.42}, "activation_energy_of_permeation_eV": {"r²SCAN": -0.22, "PBEsol": -0.36, "RPBE": 0.23}, "activation_energy_of_diffusion_eV": {"r²SCAN": 1.82, "PBEsol": 1.73, "RPBE": 1.65}, "zero-point_terms_eV": {"r²SCAN": {"solution_energy": 0.02, "activation_energy_of_permeation": 0.0, "activation_energy_of_diffusion": -0.02}}, "log10_of_D_in_m²_per_s": {"25 °C": {"r²SCAN": -37.3, "PBEsol": -35.7, "RPBE": -34.4, "spread": 3.0}, "100 °C": {"r²SCAN": -31.1, "PBEsol": -29.9, "RPBE": -28.8, "spread": 2.4}, "400 °C": {"r²SCAN": -20.2, "PBEsol": -19.5, "RPBE": -18.9, "spread": 1.3}}, "log10_of_the_ideal_gas's_pressure_in_bar_that_half_fills_the_lowest_site": {"25 °C": {"r²SCAN": -60.3, "PBEsol": -61.8, "RPBE": -39.2, "spread": 22.6}, "100 °C": {"r²SCAN": -46.4, "PBEsol": -47.5, "RPBE": -29.5, "spread": 18.1}, "400 °C": {"r²SCAN": -21.7, "PBEsol": -22.4, "RPBE": -12.4, "spread": 10.0}}}, "methods_agree_on_the_sign_of": {"solution_energy": true, "activation_energy_of_permeation": false}, "methods'_spread_as_a_%_of_the_activation_energy_of_diffusion": 10, "by_cell": {"cell 1": {"search": "On the potential, 220 starts, 100 shakes of the lower sites and 324 rough paths gave sites at 175 places over 1 Å apart, and 84 saddles. No saddles were found to join 8 of the paths that were refined, which count by their highest points. In its further search for the lowest site, 500 starts had the guest in a host atom's place, and that atom in a hole beside it.", "solution_energy_eV": {"r²SCAN": -1.99, "PBEsol": -2.01, "RPBE": -1.34}, "activation_energy_of_permeation_eV": {"r²SCAN": -0.11, "PBEsol": -0.35, "RPBE": 0.34}, "activation_energy_of_diffusion_eV": {"r²SCAN": 1.88, "PBEsol": 1.66, "RPBE": 1.68}, "r²SCAN": {"lowest_site": {"neighbours_Å": "Ta 2.09, Ta 2.12, Ta 2.13, Ta 2.15, Ru 2.16, Ru 2.40", "charge_e": -1.58, "cell's_moment_μB": {"with_the_guest": 0.0, "glass_alone": 0.0}, "wavenumbers_per_cm": "370, 500, 604", "partial_volume_Å³": 5.1, "estimated_change_at_a_relaxed_volume_eV": -0.05, "host's_largest_move_Å": "Ta 0.45", "without_the_guest": "the glass relaxes back", "atoms_near": "Ta -1.77 -1.07 -0.33; Ta 1.65 1.06 0.79; Ta 0.75 -0.19 -1.98; Ta -0.86 1.95 -0.32; Ru -0.64 -0.28 2.04; Ru 1.73 -1.57 0.52; Ru 0.28 2.62 2.12"}, "highest_saddle": {"neighbours_Å": "Ru 2.02, Ta 2.03, Ru 2.06, Ta 2.12, Ta 2.21, Ta 2.57", "charge_e": -1.48, "cell's_moment_μB": {"with_the_guest": 0.0, "glass_alone": 0.0}, "wavenumbers_per_cm": "230, 595, 679", "partial_volume_Å³": 6.6, "estimated_change_at_a_relaxed_volume_eV": -0.07, "host's_largest_move_Å": "Ru 0.54", "without_the_guest": "the glass relaxes back", "atoms_near": "Ru 1.90 0.68 0.07; Ta -1.88 0.20 0.73; Ru -0.73 0.28 -1.91; Ta 0.60 -0.96 1.79; Ta 0.07 -1.99 -0.96; Ta -0.55 2.48 -0.34; Ta 1.64 -0.27 -2.80; Ru -0.58 0.55 3.26"}, "total_energies_over_the_lowest_site's_on_the_searches'_settings_eV": {"an_even_sample_of_the_places": [["3 Ru, 3 Ta", 0.85], ["2 Ru, 4 Ta", 0.84], ["2 Ru, 3 Ta", 1.35], ["2 Ru, 3 Ta", 1.38], ["3 Ru, 3 Ta", 1.53], ["3 Ru, 2 Ta", 1.7], ["2 Ru, 3 Ta", 1.75], ["2 Ru, 4 Ta", 2.18], ["2 Ru, 3 Ta", 2.27], ["1 Ru, 3 Ta", 2.62]], "one_period_of_the_chain": [{"from": "2 Ru, 4 Ta", "site_eV": 2.0, "jump_Å": 1.5, "through": "2 Ru, 4 Ta", "converged_saddle_eV": 1.83}, {"from": "1 Ru, 5 Ta", "site_eV": 1.19, "jump_Å": 1.4, "through": "4 Ta", "top_eV": 1.32}, {"from": "2 Ru, 4 Ta", "site_eV": 0.09, "jump_Å": 2.6, "through": "1 Ru, 2 Ta", "rough_path's_top_eV": 2.01}, {"from": "1 Ru, 5 Ta", "site_eV": 0.92, "jump_Å": 2.0, "through": "1 Ru, 3 Ta", "rough_path's_top_eV": 1.58}, {"from": "3 Ru, 3 Ta", "site_eV": 1.22, "jump_Å": 1.5, "through": "2 Ru, 2 Ta", "top_eV": 1.86}, {"from": "2 Ru, 3 Ta", "site_eV": 1.49, "jump_Å": 0.7, "through": "1 Ru, 3 Ta", "top_eV": 1.52}, {"from": "2 Ru, 3 Ta", "site_eV": 1.48, "jump_Å": 2.2, "through": "2 Ru, 3 Ta", "rough_path's_top_eV": 1.7}, {"from": "3 Ru, 3 Ta", "site_eV": 1.06, "jump_Å": 2.3, "through": "1 Ru, 3 Ta", "top_eV": 1.58}, {"from": "2 Ru, 4 Ta", "site_eV": 0.88, "jump_Å": 1.3, "through": "2 Ru, 3 Ta", "top_eV": 1.79}, {"from": "3 Ru, 3 Ta", "site_eV": 1.53, "jump_Å": 1.6, "through": "3 Ru, 3 Ta", "top_eV": 2.02}, {"from": "2 Ru, 4 Ta", "site_eV": 1.8, "jump_Å": 1.2, "through": "2 Ru, 3 Ta", "top_eV": 1.87}, {"from": "3 Ru, 3 Ta", "site_eV": 1.75, "jump_Å": 1.2, "through": "1 Ru, 3 Ta", "top_eV": 1.95}, {"from": "1 Ru, 4 Ta", "site_eV": 1.43, "jump_Å": 0.2, "through": "1 Ru, 4 Ta", "top_eV": 1.61}, {"from": "1 Ru, 4 Ta", "site_eV": 1.59, "jump_Å": 1.2, "through": "1 Ru, 3 Ta", "top_eV": 2.03}, {"from": "2 Ru, 4 Ta", "site_eV": 1.63, "jump_Å": 1.2, "through": "1 Ru, 4 Ta", "top_eV": 1.82}, {"from": "2 Ru, 4 Ta", "site_eV": 0.76, "jump_Å": 1.5, "through": "2 Ru, 3 Ta", "top_eV": 1.78}, {"from": "2 Ru, 4 Ta", "site_eV": 1.61, "jump_Å": 1.4, "through": "2 Ru, 4 Ta", "top_eV": 1.88}, {"from": "1 Ru, 4 Ta", "site_eV": 1.16, "jump_Å": 1.7, "through": "1 Ru, 3 Ta", "top_eV": 1.74}, {"from": "3 Ru, 3 Ta", "site_eV": 0.85, "jump_Å": 1.4, "through": "1 Ru, 3 Ta", "top_eV": 1.61}, {"from": "1 Ru, 3 Ta", "site_eV": 1.24, "jump_Å": 1.5, "through": "1 Ru, 3 Ta", "top_eV": 1.5}, {"from": "2 Ru, 3 Ta", "site_eV": 1.23, "jump_Å": 1.3, "through": "2 Ru, 3 Ta", "top_eV": 1.42}, {"from": "2 Ru, 4 Ta", "site_eV": 0.84, "jump_Å": 1.6, "through": "2 Ru, 3 Ta", "top_eV": 1.94}]}}}, "cell 2": {"search": "On the potential, 220 starts, 100 shakes of the lower sites and 256 rough paths gave sites at 166 places over 1 Å apart, and 16 saddles. No saddles were found to join 2 of the paths that were refined, which count by their highest points. In its further search for the lowest site, 500 starts had the guest in a host atom's place, and that atom in a hole beside it.", "solution_energy_eV": {"r²SCAN": -2.04, "PBEsol": -2.07, "RPBE": -1.42}, "activation_energy_of_permeation_eV": {"r²SCAN": -0.39, "PBEsol": -0.43, "RPBE": 0.05}, "activation_energy_of_diffusion_eV": {"r²SCAN": 1.65, "PBEsol": 1.64, "RPBE": 1.47}, "r²SCAN": {"lowest_site": {"neighbours_Å": "Ta 2.03, Ta 2.07, Ta 2.15, Ta 2.22, Ta 2.22", "charge_e": -1.71, "cell's_moment_μB": {"with_the_guest": 0.0, "glass_alone": 0.0}, "wavenumbers_per_cm": "395, 440, 656", "partial_volume_Å³": 6.3, "estimated_change_at_a_relaxed_volume_eV": -0.07, "host's_largest_move_Å": "Ta 0.41", "without_the_guest": "the glass relaxes back", "atoms_near": "Ta 0.74 1.44 -1.23; Ta -1.40 -0.85 1.26; Ta 1.55 -1.49 0.05; Ta -0.89 -1.02 -1.76; Ta 1.00 0.94 1.75; Ta -1.21 2.77 1.12; Ta -2.77 1.35 -1.10; Ru 1.42 -1.31 2.73"}, "highest_saddle": {"neighbours_Å": "Ta 1.97, Ta 2.00, Ta 2.04, Ru 2.19", "charge_e": -1.55, "cell's_moment_μB": {"with_the_guest": 0.0, "glass_alone": 0.0}, "wavenumbers_per_cm": "41, 498, 735", "partial_volume_Å³": 9.9, "estimated_change_at_a_relaxed_volume_eV": -0.12, "host's_largest_move_Å": "Ta 0.38", "without_the_guest": "the glass relaxes back", "atoms_near": "Ta -0.25 1.95 -0.12; Ta 0.87 -1.36 1.18; Ta -1.74 -0.70 -0.81; Ru 0.78 -1.24 -1.63; Ta 2.73 0.36 -0.30; Ta -2.02 -0.17 2.21; Ta 0.40 1.38 2.87; Ta 1.19 1.01 -2.99"}, "total_energies_over_the_lowest_site's_on_the_searches'_settings_eV": {"an_even_sample_of_the_places": [["1 Ru, 4 Ta", 0.67], ["4 Ta", 1.07], ["3 Ru, 3 Ta", 1.37], ["3 Ru, 2 Ta", 1.42], ["4 Ru, 2 Ta", 1.59], ["3 Ru, 2 Ta", 1.81], ["3 Ru, 3 Ta", 2.09], ["2 Ru, 3 Ta", 2.07], ["3 Ru, 3 Ta", 2.37], ["2 Ru, 3 Ta", 2.77]], "one_period_of_the_chain": [{"from": "1 Ru, 5 Ta", "site_eV": 1.04, "jump_Å": 2.2, "through": "1 Ru, 3 Ta", "converged_saddle_eV": 1.6}, {"from": "5 Ta", "site_eV": 0.14, "jump_Å": 3.0, "through": "1 Ru, 3 Ta", "rough_path's_top_eV": 1.14}, {"from": "2 Ru, 4 Ta", "site_eV": 0.32, "jump_Å": 2.1, "through": "2 Ru, 3 Ta", "top_eV": 1.62}, {"from": "2 Ru, 3 Ta", "site_eV": 1.03, "jump_Å": 1.1, "through": "1 Ru, 3 Ta", "top_eV": 1.06}, {"from": "2 Ru, 4 Ta", "site_eV": 0.64, "jump_Å": 1.3, "through": "1 Ru, 3 Ta", "top_eV": 1.12}, {"from": "1 Ru, 4 Ta", "site_eV": 1.0, "jump_Å": 0.9, "through": "4 Ta", "top_eV": 1.09}, {"from": "5 Ta", "site_eV": 0.5, "jump_Å": 2.0, "through": "1 Ru, 3 Ta", "top_eV": 1.41}, {"from": "1 Ru, 5 Ta", "site_eV": 0.4, "jump_Å": 2.3, "through": "5 Ta", "top_eV": 1.82}, {"from": "5 Ta", "site_eV": 1.2, "jump_Å": 1.5, "through": "4 Ta", "top_eV": 1.51}, {"from": "4 Ta", "site_eV": 0.9, "jump_Å": 1.7, "through": "1 Ru, 3 Ta", "top_eV": 1.63}]}}}, "cell 3": {"search": "On the potential, 220 starts, 100 shakes of the lower sites and 423 rough paths gave sites at 171 places over 1 Å apart, and 64 saddles. No saddles were found to join 7 of the paths that were refined, which count by their highest points. In its further search for the lowest site, 500 starts had the guest in a host atom's place, and that atom in a hole beside it.", "solution_energy_eV": {"r²SCAN": -2.11, "PBEsol": -2.18, "RPBE": -1.5}, "activation_energy_of_permeation_eV": {"r²SCAN": -0.17, "PBEsol": -0.3, "RPBE": 0.29}, "activation_energy_of_diffusion_eV": {"r²SCAN": 1.94, "PBEsol": 1.88, "RPBE": 1.79}, "r²SCAN": {"lowest_site": {"neighbours_Å": "Ta 2.06, Ta 2.07, Ta 2.10, Ta 2.16, Ta 2.19", "charge_e": -1.69, "cell's_moment_μB": {"with_the_guest": 0.0, "glass_alone": 0.0}, "wavenumbers_per_cm": "472, 515, 623", "partial_volume_Å³": 4.7, "estimated_change_at_a_relaxed_volume_eV": -0.04, "host's_largest_move_Å": "Ta 2.78", "without_the_guest": "the glass relaxes to another state, at +0.39 eV on the searches' settings", "atoms_near": "Ta 0.70 -0.84 1.75; Ta -2.02 0.35 0.32; Ta 1.67 -0.01 -1.27; Ta -0.43 -1.98 -0.77; Ta 0.27 2.05 0.72; Ru -0.73 -0.08 -2.90; Ru -1.70 -1.51 2.47"}, "highest_saddle": {"neighbours_Å": "Ta 2.01, Ru 2.02, Ta 2.03, Ta 2.31", "charge_e": -1.51, "cell's_moment_μB": {"with_the_guest": 0.0, "glass_alone": 0.0}, "wavenumbers_per_cm": "101i, 467, 665", "partial_volume_Å³": 6.3, "estimated_change_at_a_relaxed_volume_eV": -0.06, "host's_largest_move_Å": "Ru 0.82", "without_the_guest": "the glass relaxes back", "atoms_near": "Ta -1.82 0.72 0.46; Ru 1.53 -0.02 -1.32; Ta -0.14 -1.80 0.94; Ta 0.91 1.18 1.77; Ta -0.95 -1.05 -2.16; Ru -0.82 1.66 -2.18; Ta 2.62 -0.92 0.75; Ru 0.20 3.16 -0.30; Ru -1.43 0.08 3.02"}, "total_energies_over_the_lowest_site's_on_the_searches'_settings_eV": {"an_even_sample_of_the_places": [["1 Ru, 4 Ta", 0.74], ["2 Ru, 4 Ta", 1.09], ["2 Ru, 3 Ta", 1.75], ["1 Ru, 4 Ta", 1.56], ["3 Ru, 3 Ta", 1.76], ["2 Ru, 3 Ta", 1.77], ["3 Ru, 3 Ta", 2.78], ["2 Ru, 4 Ta", 2.04], ["3 Ru, 3 Ta", 2.69], ["4 Ru, 1 Ta", 3.41]], "one_period_of_the_chain": [{"from": "1 Ru, 4 Ta", "site_eV": 1.11, "jump_Å": 1.7, "through": "1 Ru, 3 Ta", "converged_saddle_eV": 2.13}, {"from": "2 Ru, 3 Ta", "site_eV": 1.81, "jump_Å": 1.8, "through": "1 Ru, 3 Ta", "top_eV": 1.92}, {"from": "1 Ru, 4 Ta", "site_eV": 1.05, "jump_Å": 1.2, "through": "4 Ta", "top_eV": 1.72}, {"from": "4 Ta", "site_eV": 1.67, "jump_Å": 1.7, "through": "4 Ta", "top_eV": 1.73}, {"from": "1 Ru, 5 Ta", "site_eV": 0.6, "jump_Å": 0.2, "through": "1 Ru, 5 Ta", "top_eV": 0.74}, {"from": "1 Ru, 5 Ta", "site_eV": 0.76, "jump_Å": 2.0, "through": "3 Ta", "top_eV": 1.59}, {"from": "2 Ru, 4 Ta", "site_eV": 0.38, "jump_Å": 1.4, "through": "1 Ru, 3 Ta", "top_eV": 1.8}, {"from": "1 Ru, 4 Ta", "site_eV": 1.84, "jump_Å": 0.7, "saddle": "none on the potential"}, {"from": "2 Ru, 3 Ta", "site_eV": 1.36, "jump_Å": 0.8, "through": "2 Ru, 3 Ta", "top_eV": 1.86}, {"from": "2 Ru, 3 Ta", "site_eV": 1.87, "jump_Å": 1.6, "through": "2 Ru, 2 Ta", "top_eV": 2.1}, {"from": "2 Ru, 4 Ta", "site_eV": 1.18, "jump_Å": 1.1, "through": "1 Ru, 4 Ta", "top_eV": 1.31}, {"from": "1 Ru, 4 Ta", "site_eV": 0.91, "jump_Å": 1.7, "through": "1 Ru, 4 Ta", "top_eV": 1.15}, {"from": "5 Ta", "site_eV": 0.58, "jump_Å": 1.8, "through": "4 Ta", "top_eV": 1.47}, {"from": "1 Ru, 4 Ta", "site_eV": 0.69, "jump_Å": 2.5, "through": "4 Ta", "top_eV": 1.44}, {"from": "4 Ta", "site_eV": 0.59, "jump_Å": 1.8, "through": "1 Ru, 3 Ta", "top_eV": 1.47}, {"from": "2 Ru, 5 Ta", "site_eV": 0.64, "jump_Å": 1.5, "through": "1 Ru, 3 Ta", "top_eV": 1.96}, {"from": "1 Ru, 3 Ta", "site_eV": 1.85, "jump_Å": 2.2, "through": "2 Ru, 3 Ta", "top_eV": 1.75}, {"from": "1 Ru, 4 Ta", "site_eV": 0.71, "jump_Å": 0.5, "through": "1 Ru, 4 Ta", "top_eV": 0.68}, {"from": "1 Ru, 5 Ta", "site_eV": 0.36, "jump_Å": 1.6, "through": "1 Ru, 3 Ta", "top_eV": 1.9}, {"from": "1 Ru, 3 Ta", "site_eV": 1.74, "jump_Å": 0.7, "saddle": "none on the potential"}, {"from": "1 Ru, 4 Ta", "site_eV": 1.74, "jump_Å": 1.1, "through": "1 Ru, 3 Ta", "top_eV": 2.18}, {"from": "2 Ru, 3 Ta", "site_eV": 1.75, "jump_Å": 1.4, "through": "4 Ta", "top_eV": 1.97}, {"from": "1 Ru, 4 Ta", "site_eV": 1.26, "jump_Å": 1.9, "through": "1 Ru, 3 Ta", "top_eV": 1.95}, {"from": "2 Ru, 4 Ta", "site_eV": 1.12, "jump_Å": 0.4, "through": "2 Ru, 4 Ta", "top_eV": 1.41}, {"from": "2 Ru, 4 Ta", "site_eV": 1.24, "jump_Å": 1.1, "through": "1 Ru, 3 Ta", "top_eV": 2.02}, {"from": "2 Ru, 3 Ta", "site_eV": 1.98, "jump_Å": 1.0, "through": "1 Ru, 4 Ta", "top_eV": 2.29}, {"from": "1 Ru, 4 Ta", "site_eV": 1.77, "jump_Å": 0.2, "through": "1 Ru, 4 Ta", "top_eV": 1.85}, {"from": "1 Ru, 4 Ta", "site_eV": 1.17, "jump_Å": 1.2, "through": "1 Ru, 4 Ta", "top_eV": 1.37}, {"from": "1 Ru, 4 Ta", "site_eV": 1.26, "jump_Å": 1.3, "through": "1 Ru, 3 Ta", "top_eV": 1.46}, {"from": "2 Ru, 4 Ta", "site_eV": 0.96, "jump_Å": 2.6, "through": "1 Ru, 2 Ta", "rough_path's_top_eV": 1.73}]}}}}, "doubts": ["Some of these results are doubtful; see the notes after them."], "notes_on_the_results": {"doubts": ["In cell 3, at the lowest site one of the host's Ta atoms has moved 2.8 Å, to another place. The search can miss lower sites of that sort, and the way to this one wasn't calculated."]}, "run_times": ["r²SCAN relaxation of the glass alone, in VASP, 3 runs (100 atoms): 565 to 875 s each on 16 vCPUs (AMD EPYC, Intel Xeon).", "a map of the guest's sites and hops on the learned potential PET-MAD-S 1.6, 3 runs (101 atoms): 1,407 to 6,843 s each on 32 vCPUs (AMD EPYC, Intel Xeon).", "r²SCAN single points, relaxations and vibrations at the guest's sites, in VASP, 6 runs (101 atoms): 633 to 4,103 s each on 32 vCPUs (AMD EPYC, Intel Xeon).", "final r²SCAN single point without spin, in VASP, 10 runs (100 to 101 atoms): 980 to 2,442 s each on 32 vCPUs (AMD EPYC, Intel Xeon).", "final r²SCAN single point with spin, in VASP, 3 runs (100 atoms): 2,612 to 4,327 s each on 32 vCPUs (AMD EPYC, Intel Xeon).", "r²SCAN single points with and without spin, in VASP, 7 runs (101 atoms): 513 to 1,001 s each on 16 vCPUs (AMD EPYC, Intel Xeon).", "final PBEsol single point without spin, in VASP, 10 runs (100 to 101 atoms): 549 to 831 s each on 32 vCPUs (AMD EPYC, Intel Xeon).", "final RPBE single point without spin, in VASP, 10 runs (100 to 101 atoms): 538 to 981 s each on 32 vCPUs (AMD EPYC, Intel Xeon).", "r²SCAN relaxation of the glass with its guest taken out, in VASP, 7 runs (100 atoms): 651 to 1,949 s each on 16 vCPUs (AMD EPYC, Intel Xeon).", "r²SCAN single points, saddles and vibrations along the guest's chains of hops, in VASP, 3 runs (101 atoms): 5,373 to 11,215 s each on 32 vCPUs (AMD EPYC, Intel Xeon).", "the guest in the host's atoms' places, on the learned potential PET-MAD-S 1.6, 3 runs (101 atoms): 640 to 972 s each on 32 vCPUs (AMD EPYC, Intel Xeon).", "r²SCAN single points of the guest's gas or crystal, in VASP (2 atoms): 238 s on 16 vCPUs (Intel Xeon).", "PBEsol single points of the guest's gas or crystal, in VASP (2 atoms): 214 s on 16 vCPUs (AMD EPYC).", "RPBE single points of the guest's gas or crystal, in VASP (2 atoms): 328 s on 16 vCPUs (AMD EPYC)."]}